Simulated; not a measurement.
{"formula": "HfNiSn", "space_group": "F-43m", "property": "second-order optical susceptibility", "method": {"name": "r²SCAN perturbation theory to third order, for the electrons at low frequency with the ions held", "program": "The DFT code, with our own scripts for the figures over directions", "known_error": "In our tests on CdTe, ZnGeP₂, GaAs and ZnO, whose gaps in r²SCAN are under 1.5 eV, the largest entries were 1.2, 1.2, 1.35 and 3.2 times those measured with infrared light (ZnO's by Zu et al., arXiv:2304.14532), and a smaller entry was far rougher."}, "notes": ["The response has local fields but no excitons, and keeps r²SCAN's own gap, which is about 0.5 eV on its k-mesh, though a mesh can miss the band edges.", "d is half of χ⁽²⁾, in Voigt's notation with x, y and z along a, b and c. Symmetry, and Kleinman's at low frequency, gives the entries that aren't listed, and all change sign in the inverted crystal.", "A powder's d is Kurtz and Perry's root mean square over orientations, which ignores phase matching. The largest d is a size, without its sign.", "A direction in square brackets is a lattice vector's.", "The values leave out spin–orbit coupling.", "The remaining notes are on the crystal's structure and ground state.", "In an intermetallic compound, boride, carbide or silicide of a transition metal, the gap in r²SCAN can be too wide as well as too narrow."], "caution": "The crystal's structure or ground state is in some doubt; see the notes after the results.", "values": {"powder_d_pm_per_V": 117, "largest_d_with_pump_and_harmonic_polarised_alike_pm_per_V": 160, "light_polarised_for_that_d": "along [111]", "d_pm_per_V": {"d14": -138}, "refractive_index": 4.294, "miller_ratio_pm_per_V": 0.022}, "structure": {"cell": {"a": 6.077}, "sites": [["Hf", "4a", 0, 0, 0], ["Ni", "4c", 0.25, 0.25, 0.25], ["Sn", "4b", 0.5, 0.5, 0.5]], "relaxed_in": "r²SCAN", "starting_structure": "a calculated one from the Materials Project"}, "ground_state": {"method": "r²SCAN", "program": "dft", "energy_above_hull_meV_per_atom": 0, "magnetic_order": "none"}, "notes_on_the_results": {"notes": ["Miller's ratio is the powder's d over the cube of the mean linear susceptibility. The run bounds its own numerical error at 0.13 pm/V in an entry of d.", "The remaining notes are on the crystal's structure and ground state.", "Learned potentials relaxed some other structures of this formula and put them higher, and DFT didn't calculate them, so one may still be lower."]}, "run_times": {"this_property": ["r²SCAN DFPT Raman tensors and χ⁽²⁾ with their ground state (3 atoms, 6×6×6 k-mesh, 9×9×9 k-mesh for the density and further k-points of its own for the field's response): 41 s on 16 vCPUs (AMD EPYC)."]}}